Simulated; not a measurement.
{"formula": "Sc3Ni2Si4", "space_group": "Pnma", "property": "orbital make-up of the electronic states", "method": {"name": "r²SCAN, with Löwdin's projections of the states", "program": "our DFT code", "known_error": "In our tests on 61 crystals, our DFT code and VASP agreed within 0.05 eV on a centre and 1 point on a share nine times in ten, but another choice of orbitals often changes a share by 10 to 60% of itself, and typically moves a centre by 0.1 eV, or by 0.3 for an early metal's d and 0.7 for a metal's p."}, "notes": ["Our DFT code projects the states on free atoms' orbitals, made orthogonal by Löwdin's method, and our own script averages over energy, so counts and shares are approximate.", "A shell's centre is the mean energy of the middle 80% of its filled states, over all its element's atoms, and its marks are the means around their 10% and 90% points. Its count includes its share of the bonds, so a formally empty shell has one too.", "Energies are from the Fermi level, and states are counted down to −12 eV, or −17 for Sc 3d and Si 3p. A shell may have gaps between its marks, so its centre is a mean and needn't be a level. Weight in a distant band can pull a mark far out, and the centre too.", "Densities of states are of both spins, and are converged to about 5%, except beside narrow peaks and in dips. Those at the Fermi level are averaged over about 0.1 eV, so beside a steep edge they take in its tail.", "The rest of the states lies in shells that aren't named, such as most elements' outer s, or in no orbital, as between the atoms. Most metals' empty p shells aren't projected on, so their neighbours' counts and shares take in part of that weight.", "The d shell of Sc is wide enough to take in part of the neighbours' states, so its weight in the filled states and at the Fermi level can be too high."], "structure": {"cell": {"a": 11.653, "b": 3.965, "c": 11.911}, "sites": [["Sc", "4c", 0.0187, 0.25, 0.1862], ["Sc", "4c", 0.2466, 0.25, 0.3497], ["Sc", "4c", 0.305, 0.25, 0.0799], ["Ni", "4c", 0.4111, 0.25, 0.5274], ["Ni", "4c", 0.4522, 0.25, 0.8654], ["Si", "4c", 0.0568, 0.25, 0.4668], ["Si", "4c", 0.1083, 0.25, 0.9371], ["Si", "4c", 0.1236, 0.25, 0.7343], ["Si", "4c", 0.3275, 0.25, 0.702]], "relaxed_in": "r²SCAN", "starting_structure": "a calculated one from the Materials Project"}, "values": {"filled_shells": {"Sc 3d": {"electrons_per_atom": 2.0, "centre_eV": -2.21, "lower_mark_eV": -6.5, "upper_mark_eV": -0.4}, "Ni 3d": {"electrons_per_atom": 8.9, "centre_eV": -2.48, "lower_mark_eV": -3.9, "upper_mark_eV": -1.1}, "Si 3p": {"electrons_per_atom": 3.1, "centre_eV": -3.57, "lower_mark_eV": -7.1, "upper_mark_eV": -1.1}}, "states_at_the_fermi_level_per_eV_per_atom": 0.37, "mean_states_per_eV_per_atom_in_ranges_from_the_fermi_level": {"−1.5 to 0 eV": 0.58, "−0.3 to 0 eV": 0.41, "0 to 0.3 eV": 0.28, "0 to 1.5 eV": 0.42}, "shares_at_the_fermi_level_percent": {"Sc 3d": 47, "Ni 3d": 23, "Si 3p": 21, "the rest": 9}, "states_at_the_fermi_level_per_eV_per_atom_of_its_element": {"Sc 3d": 0.53, "Ni 3d": 0.39, "Si 3p": 0.18}}, "ground_state": {"method": "r²SCAN", "program": "our DFT code", "energy_above_hull_meV_per_atom": 0, "magnetic_order": "none"}, "notes_on_the_results": {"notes": ["Within 1.5 eV of the Fermi level the density of states, per eV and atom and averaged over about 0.1 eV, is highest (0.80) at the lower end of that range. Within 1.5 eV of the Fermi level it is lowest (0.20) at +0.40 eV."]}, "run_times": {"this_property": ["Our DFT code, r²SCAN single point with density of states (36 atoms, 81 k-points, 612-point k-mesh for the density of states): 4.5 min on 16 vCPUs (AMD EPYC)."]}}